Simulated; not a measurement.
{"formula": "Ni4Pd", "space_group": "Immm", "property": "optical response and colour of a metal", "method": {"name": "r²SCAN", "program": "dft", "known_error": "In our tests on 21 metals, its reflectance near 633 nm missed the measured one by 4 percentage points in the median, but by 19 to 28 in copper, TiN and AuAl₂, and in an earlier test by 38 in VN."}, "notes": ["The spectrum is that of independent particles, without local fields or spin–orbit coupling. The free electrons' damping isn't calculated, but taken as 0.1 eV. The transitions between bands are smeared by 0.1 eV, and their lifetimes, which would smooth peaks and dips, are left out.", "A reflectance is a flat surface's at normal incidence, and the colour is that of its mirror reflection in daylight. They and ε are means over polarisations. The film is free-standing and has that mean ε, and the sunlight is AM1.5G. The sphere is far smaller than the wavelength, and a value for a range is a mean over photon energy.", "These are the figures of the magnetic order that is given, and can change much with that order. The plasma energy and colour can be far off if the moments are false.", "The lowest plasmon is taken as the first energy at which ε₁ rises through zero with an ε₂ under 2, or under 5 if that zero is sharp.", "The remaining notes are on the crystal's structure and ground state.", "r²SCAN can give a metal moments that are too large, or that the real one lacks, and can choose the wrong order."], "structure": {"cell": {"a": 2.568, "b": 3.489, "c": 12.851}, "sites": [["Ni", "4i", 0, 0, 0.2026], ["Ni", "4i", 0, 0, 0.3904], ["Pd", "2a", 0, 0, 0]], "relaxed_in": "r²SCAN", "starting_structure": "a calculated one from the Alexandria database"}, "values": {"unscreened_plasma_energy_of_free_electrons_eV": 6.71, "least_unscreened_plasma_energy_over_polarisations_eV": 6.53, "polarisation_of_plasmon_and_onset": "none, as they are those of the mean ε", "lowest_plasmon_eV": null, "interband_onset_eV": null, "reflectance_percent": {"450 nm": 68, "550 nm": 71, "633 nm": 72, "650 nm": 72}, "permittivity_at_633_nm": {"ε1": -16, "ε2": 21}, "interband_ε2": {"0.5 eV": 58, "0.75 eV": 41, "1 eV": 37, "1.25 eV": 36, "1.5 eV": 29, "2 eV": 20, "3 eV": 9.8, "5 eV": 4.6}, "plasmonic_quality_−ε1/ε2_at_633_nm": 0.77, "colour_CIELAB": {"L*": 87, "a*": 0, "b*": 2, "C*": 2}, "sunlight_absorbed_by_an_opaque_piece_percent": 25, "daylight_through_a_10_nm_film_percent": 20, "width_of_hyperbolic_range_eV": 0.0, "absorption_of_a_small_sphere_in_water_um2_per_um3": {"400 to 700 nm": 14, "700 to 1350 nm": 3.1}, "mean_interband_ε2_from_800_to_2500_nm": 39}, "ground_state": {"method": "r²SCAN", "program": "dft", "energy_above_hull_meV_per_atom": 42, "magnetic_order": "ferromagnetic"}, "notes_on_the_results": {"notes": ["The free electrons' plasma energy is 6.71 eV (7.0 along a, 6.5 along b and 6.6 along c). The mean ε₁ first rises through zero at 8.37 eV, but with an ε₂ of 2.4 that is too damped to count as a plasmon. With such a loss a zero counts only if its width is under a fifth of its energy, and this one's width is more than that energy. The mean ε has no plasmon up to 24 eV.", "The mean ε₂ of the transitions between bands is already over 1 at 0.3 eV, the lowest energy that is looked at, so no onset is given.", "At 633 nm, depending on the polarisation, it reflects 74% along a, 71% along b and 70% along c, a contrast of 4 points.", "The absorption of a small sphere of it in water has no strong, clear peak between 0.5 and 5 eV, but rises to 100 μm² per μm³ by 5 eV. The sphere's plasmon needs ε₁ near −3.5 and a small ε₂."]}, "run_times": {"this_property": ["r²SCAN single point with independent-particle optics (5 atoms, 1,620 k-points, 45 empty bands, spin-polarised): 53 min on 4 vCPUs (AMD EPYC)."]}}